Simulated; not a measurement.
{"formula": "CuScSe2", "space_group": "P2_1/c", "property": "orbital make-up of the electronic states", "method": {"name": "r²SCAN, with Löwdin's projections of the states", "program": "our DFT code", "known_error": "In our tests on 61 crystals, our DFT code and VASP agreed within 0.05 eV on a centre and 1 point on a share nine times in ten, but another choice of orbitals often changes a share by 10 to 60% of itself, and typically moves a centre by 0.1 eV, or by 0.3 for an early metal's d and 0.7 for a metal's p."}, "notes": ["Our DFT code projects the states on free atoms' orbitals, made orthogonal by Löwdin's method, and our own script averages over energy, so counts and shares are approximate.", "A shell's centre is the mean energy of the middle 80% of its filled states, over all its element's atoms, and its marks are the means around their 10% and 90% points. Its count includes its share of the bonds, so a formally empty shell has one too.", "Energies are from the valence-band top, and states are counted down to −12 eV, or −17 for Sc 3d and Se 4p. A shell may have gaps between its marks, so its centre is a mean and needn't be a level. Weight in a distant band can pull a mark far out, and the centre too.", "The shares of the highest filled and the lowest empty state are means over any states that are degenerate with them. Those within 0.3 eV can differ, since a flatter band nearby can outweigh that state.", "The rest of the states lies in shells that aren't named, such as most elements' outer s, or in no orbital, as between the atoms. Most metals' empty p shells aren't projected on, so their neighbours' counts and shares take in part of that weight.", "The d shell of Sc is wide enough to take in part of the neighbours' states, so its weight in the filled states can be too high.", "These states are calculated without spin–orbit coupling, which would split Se 4p.", "The remaining notes are on the crystal's structure and ground state.", "r²SCAN puts Cu's and Ag's filled d levels too high, so such a compound's gap is typically 0.6 to 1.1 eV too narrow, and can close."], "values": {"filled_shells": {"Cu 3d": {"electrons_per_atom": 9.7, "centre_eV": -2.31, "lower_mark_eV": -3.9, "upper_mark_eV": -1.1}, "Sc 3d": {"electrons_per_atom": 1.7, "centre_eV": null, "lower_mark_eV": null, "upper_mark_eV": -1.1}, "Se 4p": {"electrons_per_atom": 4.8, "centre_eV": -3.45, "lower_mark_eV": -5.3, "upper_mark_eV": -1.1}}, "shares_within_0.3_eV_of_the_valence_band_top_percent": {"Se 4p": 63, "Cu 3d": 30, "Sc 3d": 5, "the rest": 2}, "shares_within_0.3_eV_of_the_conduction_band_bottom_percent": {"Sc 3d": 78, "Se 4p": 8, "Cu 3d": 5, "the rest": 8}, "shares_of_the_highest_filled_state_percent": {"Se 4p": 68, "Cu 3d": 30, "Sc 3d": 1, "the rest": 1}, "shares_of_the_lowest_empty_state_percent": {"Sc 3d": 81, "Se 4p": 7, "Cu 3d": 4, "the rest": 8}}, "structure": {"cell": {"a": 9.222, "b": 7.77, "c": 12.672, "beta": 132.96}, "sites": [["Cu", "4e", 0.1686, 0.0017, 0.3953], ["Cu", "4e", 0.3283, 0.2489, 0.3541], ["Sc", "4e", 0.001, 0.2432, 0.5056], ["Sc", "4e", 0.4958, 0.4989, 0.2402], ["Se", "4e", 0.1614, 0.504, 0.7004], ["Se", "4e", 0.1695, 0.5053, 0.2081], ["Se", "4e", 0.3342, 0.7468, 0.5425], ["Se", "4e", 0.3332, 0.2422, 0.0481]], "relaxed_in": "r²SCAN", "starting_structure": "a calculated one from the Alexandria database"}, "ground_state": {"method": "r²SCAN", "program": "our DFT code", "energy_above_hull_meV_per_atom": 0, "magnetic_order": "none"}, "notes_on_the_results": {"notes": ["Part of Sc 3d lies far down, among the s bands, which pull its lower mark down to −8.9 eV, and can pull its centre too, which comes out at −3.08 eV, so neither is given as a value."]}, "run_times": {"this_property": ["Our DFT code, r²SCAN single point with density of states (32 atoms, 4×4×4 k-mesh, 252-point k-mesh for the density of states): 96 s on 16 vCPUs (AMD EPYC)."]}}